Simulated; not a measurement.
{"formula": "KYP2O7", "space_group": "P2_1/c", "property": "spin–orbit splittings at the band edges", "method": {"name": "r²SCAN with spin–orbit coupling", "program": "dft", "known_error": "In our tests on 11 semiconductors with no atom heavier than tellurium, r²SCAN's split-off energies were typically 5% under the measured ones (in Carrier and Wei, arXiv:cond-mat/0403409), while its gaps are usually too narrow, and its spin splittings have had only one test against measurement (Sakano et al., arXiv:1205.3005)."}, "notes": ["The bands, and so the gap, were made self-consistent with spin–orbit coupling, with no atom moved.", "The crystal has an inversion, which with time reversal keeps every level twofold, so no band's spins are split.", "Coordinates of k are in the reciprocal axes of the conventional cell.", "The remaining notes are on the crystal's structure and ground state.", "The gap in r²SCAN is typically 20 to 30% too narrow, by our tests."], "values": {"r²SCAN_gap_without_the_coupling_eV": 5.83, "r²SCAN_gap_with_the_coupling_eV": 5.83, "valence_top_at": "zone-boundary point k = (0.5, 0, 0)", "conduction_bottom_at": "Γ", "valence_spin_splitting_meV": 0, "valence_spin_splitting_coefficient_α_eV_Å": 0, "conduction_spin_splitting_meV": 0, "conduction_spin_splitting_coefficient_α_eV_Å": 0}, "structure": {"cell": {"a": 7.596, "b": 10.992, "c": 8.632, "beta": 107.6}, "sites": [["K", "4e", 0.1715, 0.1799, 0.0739], ["Y", "4e", 0.231, 0.5933, 0.2502], ["P", "4e", 0.1278, 0.6052, 0.8088], ["P", "4e", 0.4448, 0.6455, 0.6937], ["O", "4e", 0.0128, 0.5042, 0.7052], ["O", "4e", 0.0676, 0.7302, 0.7348], ["O", "4e", 0.128, 0.5982, 0.983], ["O", "4e", 0.334, 0.6152, 0.5205], ["O", "4e", 0.3376, 0.582, 0.8093], ["O", "4e", 0.365, 0.0876, 0.7553], ["O", "4e", 0.4584, 0.7196, 0.2341]], "relaxed_in": "r²SCAN", "starting_structure": "a calculated one from the Materials Project"}, "ground_state": {"method": "r²SCAN", "program": "dft", "energy_above_hull_meV_per_atom": 10, "magnetic_order": "none"}, "notes_on_the_results": {"notes": ["Without the coupling, neither edge is a threefold level that lies clear of the other bands, so no split-off energy is given."]}, "run_times": {"this_property": ["r²SCAN+SOC single point with band energies (44 atoms, 20 k-points, with a search for the band edges over many further k-points): 44 s on 16 vCPUs (AMD EPYC)."]}}